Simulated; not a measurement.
{"formula": "Bi3InO6", "space_group": "R-3", "property": "point defect", "of": {"defect": "interstitial Bi"}, "method": {"name": "HSE06 supercell at one k-point, with the atoms held where r²SCAN left them after a search in PBEsol, and corrected for its size", "program": "VASP 6.6.1, with our DFT code for the band gap and the permittivities, and pydefect 0.10.1 for the correction", "known_error": "This sort of defect wasn't checked systematically, but donors' levels deeper than 0.1 eV were 0.3 eV from measured ones on average, and anion vacancies' 0.5 eV."}, "notes": ["Charges from +5 to +1 were calculated, in a supercell of 60 atoms whose images lie 10.3 Å apart. There, at one mean-value k-point, away from Γ, VASP relaxed 19 defect structures with PBEsol, and then, with r²SCAN, the best at each charge that the defect held. A relaxation stops, often at its first step in the second functional, once it is predicted to gain under 4 meV more in the first or 8 meV in the second, and that gain is counted. One that runs out of steps may have up to 50 meV left. The size correction (after Kumagai and Oba) uses a static permittivity of 15 to 28 by axis.", "Only its likeliest places were calculated, so a lower one may have been missed. Only the nearest neighbours are listed, so longer bonds may be left out.", "In such a compound of Bi, HSE06's gap may be too wide as well as too narrow, and the levels' depths err with it.", "The remaining notes are on the crystal's structure and ground state.", "With spin–orbit coupling a gap in r²SCAN is usually too narrow, so it needn't be nearer the real one than the gap without."], "caution": "Some of these results are doubtful; see the notes after them.", "values": {"host_band_gap_eV": 3.38, "stable_charges": null, "transition_levels": [{"charges": "+5/+3", "above_valence_band_eV": 0.94, "below_conduction_band_eV": 2.44}, {"charges": "+3/+1", "above_valence_band_eV": 1.98, "below_conduction_band_eV": 1.4}, {"charges": "+1/0", "above_valence_band_eV": null, "below_conduction_band_eV": null}]}, "structure": {"cell": {"a": 10.327, "c": 10.749}, "sites": [["Bi", "18f", 0.05, 0.2571, 0.2031], ["In", "3a", 0, 0, 0], ["In", "3b", 0, 0, 0.5], ["O", "18f", 0.0202, 0.1725, 0.8715], ["O", "18f", 0.0562, 0.2017, 0.3936]], "relaxed_in": "r²SCAN", "starting_structure": "a calculated one from the Alexandria database"}, "ground_state": {"method": "r²SCAN", "program": "our DFT code", "energy_above_hull_meV_per_atom": 59, "magnetic_order": "none"}, "notes_on_the_results": {"notes": ["VASP then ran HSE06 on five of the defect's structures and on the perfect cell, with the atoms held. Those are the states that were stable in r²SCAN or might become so, and the hybrid hasn't tested any other charge. The valence-band top is the perfect cell's highest level, moved by r²SCAN's step from its k-point to the true top, and the gap of 3.4 eV is HSE06's by our DFT code. These values leave out spin–orbit coupling, which narrows the ground state's gap by 0.23 eV.", "The study in r²SCAN has these doubts. No charge more negative than +1 was calculated. The defect may rearrange again to take more carriers, so which of those are stable isn't known. The hybrid ran only on its structures, so a level beside a charge of 0 isn't settled here either.", "As the Fermi level rises through the gap, the defect's charge seems to go from +5 to +3, then +1, then 0. (+5/+3) lies 0.94 eV above the valence-band top and 2.44 eV below the conduction-band bottom. It takes more than one electron at once (negative U), and there the charge +4 lies 1.00 eV higher. (+3/+1) lies 1.98 eV above the valence-band top and 1.40 eV below the conduction-band bottom. It takes more than one electron at once (negative U), and there the charge +2 lies 0.16 eV higher. (+1/0) isn't settled: at a charge of 0, its electron might trap itself in so polar a crystal, and no distortion that would trap it was calculated. It isn't known whether the defect can turn negative.", "Counting from the valence-band top, the study from r²SCAN's energies, in the same gap, has (+5/+3) at 0.96 eV; (+3/+1) at 1.84 eV; (+1/0) not settled. Not all of that study's levels are settled.", "At a charge of +3, it has 4 O at 2.17 to 2.53 Å, and one O atom has moved 0.7 Å towards it. At a charge of +1, it has 3 O at 2.27 to 2.32 Å, and one In atom has moved 1.7 Å away from it. At a charge of +5, it has 3 O at 2.12 to 2.25 Å.", "At a charge of +5 the correction for the cell's size is 1.3 eV. It takes the charge as a point, and hasn't been tested here at so high a charge, so what rests on that state is less sure than usual. Not every starting structure settled in the search for a distortion that traps an electron at a charge of +5, so a lower state at a charge of +4 may have been missed.", "The remaining notes are on the crystal's structure and ground state.", "Without spin–orbit coupling, a wide gap in r²SCAN of an oxide of Bi is typically within about 10% of the measured edge of absorption."]}, "run_times": {"this_property": ["Our DFT code, r²SCAN single point (20 atoms, 54 k-points): 14 s on 4 vCPUs (Intel Xeon Platinum 8488C).", "Our DFT code, HSE06 single point with band energies (20 atoms, 54 k-points, bands at 3 k-points): 2.9 min on 16 vCPUs (AMD EPYC).", "Our DFT code, r²SCAN single point with band energies (20 atoms, 81 k-points, bands at 4 k-points): 11 s on 4 vCPUs (Intel Xeon 6975P-C).", "Our DFT code, r²SCAN DFPT Γ-point phonons, permittivity and Born charges with their ground state (20 atoms, 54 k-points, further k-points of its own for the field's response): 74 s on 16 vCPUs (AMD EPYC).", "pydefect, finite-size charge corrections, 38 runs: 2 to 6 s each on 4 vCPUs, summing to 93 s.", "Its runs, timed or not, include those on the perfect crystal, and the semilocal search for the defect's structures."]}}